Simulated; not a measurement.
{"formula": "C12H18Co3N4O18", "space_group": "P-1", "property": "relaxed structure and formation energy", "method": {"name": "r²SCAN+U+rVV10 (U = 2.3 eV on Co)", "program": "dft", "known_error": "On molecular and organic crystals with hydrogen in our tests, none with a Hubbard U, it put 14 formation energies 0.1 eV per atom below their measured enthalpies, and made volumes 5% too small, on average. Its competing phases and elements may have used any of our builds. Put on one zero, their energies agreed within 0.13 meV per atom in nine of ten, but about one magnetic run in fifty ended in another state."}, "notes": ["The hull is built from a list of measured and predicted phases of these elements, in the same method. Most of those were relaxed by a learned potential and then loosely by DFT, which in a few left the potential's cell as it was.", "The energies of the metals with a U, and of O₂, F₂ and Cl₂, each have a shift that is fitted to measured formation enthalpies.", "The formation energy leaves out zero-point energy, which matters with so much hydrogen.", "An organic compound can lie far above the hull and still keep, since its bonds change only over high barriers.", "The groups are judged by their atoms' distances, and leave out bonds to metals.", "A label such as N1 counts that element's sites, in the structure's order.", "The formation energy is relative to N₂ molecules, H₂ molecules, Co's fitted energy, graphite and O₂'s fitted energy.", "Our list of phases has no other structure of this formula, so none was compared.", "In our tests on oxides, the gap in r²SCAN with a U missed measured ones by 0.5 eV on average, and was about as often too wide as too narrow.", "r²SCAN+U+rVV10 can choose the wrong magnetic order, or give one to a crystal that really has none."], "caution": "Some of these results are doubtful; see the notes after them.", "values": {"formation_energy_eV_per_atom": -0.868, "energy_above_hull_meV_per_atom": 107, "band_gap_eV": 2.25, "gap_is_direct": false, "least_direct_gap_eV": 2.29, "density_g_per_cm3": 2.32, "volume_Å3_per_atom": 8.88, "magnetic_order": "ferrimagnetic", "kind_of_order_is_decided_in_this_method": false, "net_moment_μB_per_formula_unit": 3.0, "covalent_groups_of_non_metals_per_formula_unit": {"C6HN2O5": 2, "H2O": 8}, "dimensions_of_bonding": 1, "is_polar": false, "nearest_neighbours_Å": {"H–O": 0.97, "H–C": 1.08, "C–O": 1.24, "N–C": 1.33, "Co–O": 2.06}, "neighbours": {"N1 and N2": "2 C at 1.33 to 1.36 Å (119° apart) and 1 Co at 2.09 to 2.12 Å", "H1, H2, H3 and H5": "1 O at 0.98 to 1.00 Å, facing 1 O at 1.65 to 1.73 Å (O–H···O 166 to 172°)", "H4": "1 C at 1.08 Å", "H6, H7, H8 and H9": "1 O at 0.97 to 0.98 Å, facing 1 O at 1.79 to 1.94 Å (O–H···O 146 to 172°)", "Co1": "4 O (2 at 2.08 and 2 at 2.15 Å) and 2 N at 2.09 Å [CoO₄N₂ octahedron, angles 77 to 103°]", "Co2": "5 O at 2.06 to 2.17 Å and 1 N at 2.12 Å [CoO₅N octahedron, angles 77 to 103°]", "C1": "1 O at 1.26 Å and 2 N at 1.36 Å", "C2 and C3": "1 N at 1.33 Å and 2 C at 1.39 to 1.51 Å", "C4 and C5": "2 O at 1.24 to 1.27 Å (125 to 126° apart) and 1 C at 1.51 Å", "C6": "1 H at 1.08 Å and 2 C at 1.39 Å (C–C–C 115°)", "O1 and O4": "1 C at 1.26 Å and 1 Co at 2.06 to 2.11 Å (C–O–Co 113 to 142°)", "O2": "1 C at 1.27 Å and 2 Co at 2.15 and 2.17 Å", "O3, O5 and O9": "2 H at 0.97 to 1.00 Å (107 to 111° apart) and 1 Co at 2.06 to 2.08 Å", "O6 and O7": "1 C at 1.24 to 1.26 Å", "O8": "2 H at 0.97 and 0.98 Å (104° apart)"}, "shortest_distances_of_other_pairs_Å": {"Co–Co": 3.75}, "lowest_mixture_of_other_formulas": [{"formula": "(NH4)4(CO3)(HCO3)2·H2O", "space_group": "Fmm2", "share_of_atoms": 0.336, "formation_energy_eV_per_atom": -0.93, "structure_is_from": "the Materials Project"}, {"formula": "CoCO3", "space_group": "R-3c", "share_of_atoms": 0.273, "formation_energy_eV_per_atom": -1.506, "structure_is_from": "the Materials Project"}, {"formula": "NH4HCO3", "space_group": "Pccn", "share_of_atoms": 0.182, "formation_energy_eV_per_atom": -0.981, "structure_is_from": "the Materials Project"}, {"formula": "C", "share_of_atoms": 0.109}, {"formula": "NH4CH2O2N", "space_group": "Ibam", "share_of_atoms": 0.1, "formation_energy_eV_per_atom": -0.74, "structure_is_from": "the Materials Project"}], "energy_above_that_mixture_meV_per_atom": 107}, "structure": {"cell": {"a": 7.289, "b": 8.883, "c": 9.07, "alpha": 113.23, "beta": 109.11, "gamma": 96.97}, "sites": [["N", "2i", 0.0858, 0.1799, 0.2623], ["N", "2i", 0.097, 0.2762, 0.5493], ["H", "2i", 0.2212, 0.6621, 0.2254], ["H", "2i", 0.2127, 0.8136, 0.176], ["H", "2i", 0.3071, 0.8618, 0.9888], ["H", "2i", 0.326, 0.6027, 0.5109], ["H", "2i", 0.3898, 1.0126, 0.1915], ["H", "2i", 0.3067, 0.9446, 0.6341], ["H", "2i", 0.3868, 0.8767, 0.4916], ["H", "2i", 0.486, 0.2739, 0.9601], ["H", "2i", 0.5187, 0.3775, 0.8609], ["Co", "1a", 0, 0, 0], ["Co", "2i", 0.1135, 0.2511, 0.7758], ["C", "2i", 0.0323, 0.15, 0.381], ["C", "2i", 0.1903, 0.3374, 0.3088], ["C", "2i", 0.1955, 0.4336, 0.591], ["C", "2i", 0.2333, 0.3608, 0.1663], ["C", "2i", 0.2404, 0.5669, 0.7752], ["C", "2i", 0.2477, 0.4734, 0.4741], ["O", "2i", 0.0842, 0.9926, 0.6655], ["O", "2i", 0.1554, 0.2305, 0.015], ["O", "2i", 0.1822, 0.7687, 0.2516], ["O", "2i", 0.1696, 0.517, 0.8633], ["O", "2i", 0.2679, 0.9374, 0.081], ["O", "2i", 0.344, 0.7162, 0.8283], ["O", "2i", 0.3373, 0.5032, 0.2043], ["O", "2i", 0.4174, 0.9013, 0.6127], ["O", "2i", 0.4228, 0.2849, 0.8536]], "relaxed_in": "r²SCAN+U+rVV10 (U = 2.3 eV on Co)", "before_relaxation": {"source": "a measured one from the Crystallography Open Database", "space_group": "P-1", "cell": {"a": 7.388, "b": 9.073, "c": 9.132, "alpha": 112.46, "beta": 106.95, "gamma": 99.52}, "sites": [["N", "2i", 0.0911, 0.175, 0.2595], ["N", "2i", 0.1034, 0.2696, 0.5448], ["H", "2i", 0.1998, 0.6861, 0.2535], ["H", "2i", 0.2546, 0.8152, 0.2323], ["H", "2i", 0.2895, 0.8746, 0.9855], ["H", "2i", 0.3097, 0.5764, 0.4879], ["H", "2i", 0.3544, 0.9939, 0.1477], ["H", "2i", 0.3592, 0.9728, 0.666], ["H", "2i", 0.4578, 0.9273, 0.5618], ["H", "2i", 0.4665, 0.2633, 0.9353], ["H", "2i", 0.4954, 0.3502, 0.8513], ["Co", "1a", 0, 0, 0], ["Co", "2i", 0.1153, 0.2478, 0.7737], ["C", "2i", 0.0399, 0.144, 0.3795], ["C", "2i", 0.1887, 0.3313, 0.3003], ["C", "2i", 0.1971, 0.4249, 0.5795], ["C", "2i", 0.2263, 0.3581, 0.1565], ["C", "2i", 0.2414, 0.5579, 0.7603], ["C", "2i", 0.2438, 0.4647, 0.4611], ["O", "2i", 0.0706, 0.9971, 0.6606], ["O", "2i", 0.1404, 0.2323, 0.0077], ["O", "2i", 0.1831, 0.7762, 0.2696], ["O", "2i", 0.1884, 0.5061, 0.8561], ["O", "2i", 0.2693, 0.9528, 0.0519], ["O", "2i", 0.3236, 0.706, 0.801], ["O", "2i", 0.3325, 0.4969, 0.1931], ["O", "2i", 0.4218, 0.9105, 0.6317], ["O", "2i", 0.4227, 0.2713, 0.8479]]}}, "measured": ["Measured at 293 K: a = 7.388 Å, b = 9.073 Å, c = 9.132 Å, α = 112.46°, β = 106.95° and γ = 99.52° (Jia et al., Chemical Communications (Cambridge, United Kingdom), 2008; COD 7102828). The relaxed volume is 5.0% smaller. In the measured cell, the relaxed fractional coordinates put the farthest atom 0.63 Å from its measured place."], "notes_on_the_results": {"notes": ["DFT reaches this structure both by itself and after a learned potential has taken the relaxation's first steps. No distortion of lower symmetry was looked for, except any that an order of spins or orbitals brings, so the crystal may be unstable against one.", "Through its 2 N and 4 O, Co1 shares corners with 2 Co (Co–O–Co 120°). Through its 1 N and 5 O, Co2 shares a corner with 1 Co (Co–O–Co 120°). That count leaves out C.", "The strongest bonds, judged by their lengths, form chains and separate H₂O groups, and the shortest contact between those is H–O at 1.65 Å. That joins two of one kind of part, and not parts of different kinds. Between atoms other than H it is O–O at 2.63 Å.", "The magnetic order is undecided, since the lowest states are too close to rank with confidence.", "Occupations of the d shells' natural orbitals, out of 1 for each spin, with U = 2.3 eV on Co: Co1, majority 1.00 × 3, 0.99 × 2 and minority 0.99, 0.98, 0.14, 0.11, 0.03; Co2, majority 1.00 × 3, 0.99 × 2 and minority 0.99, 0.98, 0.11 × 2, 0.03.", "The electrons with a U may settle in several states, and this is the lowest that a search found in this cell.", "The band gap runs from the top of the valence bands at the zone-boundary point k = (0.5, 0.5, −0.5) in the minority spin to the bottom of the conduction bands at the zone-boundary point k = (0, 0.5, 0) in the other. The least direct gap within one spin lies at a point near k = (−0.13, 0.29, 0.43). Here k is in the reciprocal axes of the conventional cell."]}, "run_times": {"relaxation_and_ground_state": ["The learned potential PET-OMat, first guess at the structure, which DFT may not use (55 atoms): 28 s on 4 vCPUs (AMD EPYC).", "r²SCAN+U+rVV10 single point, 31 runs: from 14 s (55 atoms, 18 k-points, light settings) to 62 s (55 atoms, 18 k-points, spin-polarised, light settings) on 16 vCPUs (Intel Xeon), summing to 16 min.", "r²SCAN+U+rVV10 search for the lowest filling of the orbitals, 3 runs (55 atoms, 8 k-points, spin-polarised, light settings): 45 s to 6.1 min each on 16 vCPUs (Intel Xeon), summing to 11 min.", "r²SCAN+U+rVV10 relaxation, 6 runs (spin-polarised): from 57 s (55 atoms, 18 k-points, 10 steps) to 3.0 min (55 atoms, 96 k-points, 3 steps) on 16 vCPUs (Intel Xeon), summing to 12 min.", "r²SCAN+U+rVV10 single point with band energies, 3 runs (55 atoms, 96 k-points, spin-polarised): from 86 s (bands at 68 k-points) to 2.2 min (bands at 126 k-points) on 16 vCPUs (Intel Xeon), summing to 5.1 min.", "Together these used 12 vCPU-hours."]}}